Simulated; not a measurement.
{"formula": "CuMg3O4", "space_group": "Pm-3m", "property": "surface energy and work function", "of": {"face": "(2 1 0)", "terminations": ["CuMgO2, with Mg2O2 at 0.94 Å beneath it as cut", "Mg2O2, with CuMgO2 at 0.94 Å beneath it as cut"]}, "method": {"name": "r²SCAN on a slab", "program": "dft", "known_error": "In our r²SCAN tests on four faces of Fe and Ni, work functions were 0.25 to 1.0 eV too low, and Fe's mean surface energy matched measurement; other magnets' are untested."}, "notes": ["The slab was started in the crystal's magnetic order, and no other was tried at the face.", "The surface stress is rough: in our test on one face of a metal, it went from 0.8 to 1.9 N/m with the mesh and the thickness.", "The moments are sizes, for each element's outermost atoms, however deep those lie. Each is within a sphere whose radius is about 0.4 of its atom's shortest bond, so a change in that bond at the face changes the value by that alone.", "The cut breaks 22.8 Mg–O (2.09 to 2.10 Å) and 7.6 Cu–O (2.09 to 2.10 Å) bonds per nm², for the two new faces together.", "The slab's two sides differ, so its energy and stress are their means, and any pair of numbers is in the order of the terminations.", "The slab is bare and stoichiometric. A learned potential (PET-OMat) chose its cut and starting positions, from which r²SCAN relaxed it, with its middle held. A reconstruction may have been missed, and no other thickness was tried.", "The remaining notes are on the crystal's structure and ground state.", "Without a U, r²SCAN can turn an insulating oxide or halide with moments into a metal.", "r²SCAN can give a metal moments that are too large, or that the real one lacks, and can choose the wrong order."], "caution": "The crystal's structure or ground state is in some doubt; see the notes after the results.", "values": {"mean_surface_energy_J_per_m2": 1.66, "work_function_eV": [4.38, 3.58], "mean_tensile_surface_stress_averaged_over_directions_N_per_m": 1.9, "outer_atoms_move_out_from_slab_middle_A": [{"Mg": -0.08, "O": -0.01, "Cu": -0.01}, {"Mg": -0.1, "O": -0.02}], "moment_within_spheres_of_topmost_atoms_μB": [{"Cu": 0.25}, {"Cu": 0.37}], "their_moment_within_spheres_in_the_crystal_μB": [{"Cu": 0.39}, {"Cu": 0.39}]}, "structure": {"cell": {"a": 4.199}, "sites": [["Cu", "1a", 0, 0, 0], ["Mg", "3c", 0, 0.5, 0.5], ["O", "1b", 0.5, 0.5, 0.5], ["O", "3d", 0.5, 0, 0]], "relaxed_in": "r²SCAN", "starting_structure": "a calculated one from the Materials Project", "slab": {"atoms": 48, "thickness_A": 11.3, "surface_cell": {"a": 4.21, "b": 9.37, "gamma": 90.0}}}, "ground_state": {"method": "r²SCAN", "program": "dft", "energy_above_hull_meV_per_atom": 30, "magnetic_order": "antiferromagnetic"}, "notes_on_the_results": {"notes": ["Another cut of this face gives 1.71 J/m², as the mean of its two sides.", "The remaining notes are on the crystal's structure and ground state.", "In its magnetic order, a distortion strains the crystal by up to 0.3%, which is averaged out in the structure that is given."]}, "run_times": {"this_property": ["The learned potential PET-OMat, first guess at the structure, which DFT may not use (16 atoms): 11 s on 4 vCPUs (Intel Xeon).", "The learned potential PET-OMat, screening and relaxations of candidate slabs, 4 runs: from 40 s (at most 96 atoms, 1 face) to 78 s (at most 153 atoms, 1 face) on 16 vCPUs (AMD EPYC), summing to 4.3 min.", "r²SCAN relaxation in a fixed cell (32 atoms, 81 k-points, spin-polarised, cell with vacuum, 4 steps): 1.7 min on 4 vCPUs (Intel Xeon 6975P-C).", "r²SCAN relaxation in a fixed cell, 3 runs (spin-polarised, cell with vacuum, 5 steps): from 62 s (64 atoms, 35 k-points) to 3.0 min (48 atoms, 36 k-points) on 16 vCPUs (AMD EPYC), summing to 6.5 min.", "r²SCAN single point, 2 runs (spin-polarised): 51 s (16 atoms, 1,352 k-points) and 4.8 min (32 atoms, 169 k-points, cell with vacuum) on 4 vCPUs (Intel Xeon).", "r²SCAN single point, 5 runs (spin-polarised): from 44 s (16 atoms, 1,404 k-points) to 3.5 min (48 atoms, 78 k-points, cell with vacuum) on 16 vCPUs (AMD EPYC), summing to 10 min.", "Together these used 6.1 vCPU-hours.", "These runs were for 4 cuts of its faces together."]}}